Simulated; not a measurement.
{"formula": "NaMgScBr6", "space_group": "P-31c", "property": "spin–orbit splittings at the band edges", "method": {"name": "r²SCAN with spin–orbit coupling", "program": "dft", "known_error": "In our tests on 11 semiconductors with no atom heavier than tellurium, r²SCAN's split-off energies were typically 5% under the measured ones (in Carrier and Wei, arXiv:cond-mat/0403409), while its gaps are usually too narrow, and its spin splittings have had only one test against measurement (Sakano et al., arXiv:1205.3005)."}, "notes": ["The bands, and so the gap, were made self-consistent with spin–orbit coupling, with no atom moved.", "The crystal has an inversion, which with time reversal keeps every level twofold, so no band's spins are split.", "The remaining notes are on the crystal's structure and ground state.", "The gap of a halide in r²SCAN+rVV10 is typically 25 to 35% too narrow, by our tests."], "values": {"r²SCAN_gap_without_the_coupling_eV": 3.56, "r²SCAN_gap_with_the_coupling_eV": 3.44, "valence_top_at": "Γ", "conduction_bottom_at": "M", "valence_spin_splitting_meV": 0, "valence_spin_splitting_coefficient_α_eV_Å": 0, "conduction_spin_splitting_meV": 0, "conduction_spin_splitting_coefficient_α_eV_Å": 0}, "structure": {"cell": {"a": 6.765, "c": 12.804}, "sites": [["Na", "2b", 0, 0, 0], ["Mg", "2c", "1/3", "2/3", 0.25], ["Sc", "2d", "2/3", "1/3", 0.25], ["Br", "12i", 0.0016, 0.3578, 0.6315]], "relaxed_in": "r²SCAN+rVV10", "starting_structure": "a calculated one from the Alexandria database"}, "ground_state": {"method": "r²SCAN+rVV10", "program": "dft", "energy_above_hull_meV_per_atom": 9, "magnetic_order": "none"}, "notes_on_the_results": {"notes": ["Without the coupling, neither edge is a threefold level that lies clear of the other bands, so no split-off energy is given."]}, "run_times": {"this_property": ["r²SCAN single point, 2 runs (18 atoms): 9 s (32 k-points) and 10 s (75 k-points) on 4 vCPUs (Intel Xeon).", "r²SCAN single point with band energies, 2 runs (18 atoms, 32 k-points): 7 s (bands at 26 k-points) and 8 s (bands at 22 k-points) on 16 vCPUs (Intel Xeon).", "r²SCAN+SOC single point with band energies (18 atoms, 32 k-points, with a search for the band edges over many further k-points): 12 s on 16 vCPUs (Intel Xeon).", "Together these used 8.5 vCPU-minutes."]}}